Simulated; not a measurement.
{"formula": "Ba2BiPaS6", "space_group": "C2/m", "property": "refractive index and optical absorption", "method": {"name": "r²SCAN with spin–orbit coupling, by independent particles, with the shift that would give HSE06's gap without the coupling, and without excitons, local fields or phonons", "program": "dft", "known_error": "In our tests it missed 15 measured gaps of compounds of Tl, Pb or Bi by 0.4 eV on average, mostly too low, and eight refractive indices were 4% too high."}, "notes": ["Each transition is smeared by 0.1 eV, which limits how well an onset is placed.", "r²SCAN misplaces the f levels of Pa, so the transitions from or to them are unreliable.", "The remaining notes are on the crystal's structure and ground state.", "Few compounds of Pa have been made, so a missing competing phase is likelier than usual.", "Without spin–orbit coupling, the gap in r²SCAN+rVV10 of a compound of Pb, Bi or Po can be far wider than the real one, as it is in PbTe and Bi₂Te₃.", "With spin–orbit coupling a gap in r²SCAN+rVV10 is usually too narrow, so it needn't be nearer the real one than the gap without."], "values": {"refractive_index_at_long_wavelengths": 2.68, "electronic_permittivity": 7.18, "refractive_index_at_589_nm": 3.06, "refractive_index_at_589_nm_by_polarisation": {"along b": 3.05, "at 20° from a": 3.07, "at 16° from c": 3.08}, "birefringence_at_long_wavelengths": 0.047, "birefringence_at_589_nm": 0.032, "abbe_number": null, "onset_of_direct_absorption_at_1_per_μm_eV": 2.4, "onset_above_band_gap_eV": 0.13, "onset_of_direct_absorption_at_10_per_μm_eV": 2.53, "direct_absorption_at_589_nm_per_μm": 0, "efficiency_of_an_ideal_solar_cell_0.5_μm_thick_by_direct_absorption_percent": 13.4}, "structure": {"cell": {"a": 12.702, "b": 7.29, "c": 7.507, "beta": 125.64}, "sites": [["Ba", "4i", 0.2501, 0, 0.7346], ["Bi", "2a", 0, 0, 0], ["Pa", "2d", 0, 0.5, 0.5], ["S", "4i", 0.2578, 0, 0.1573], ["S", "8j", 0.0574, 0.2535, 0.3154]], "relaxed_in": "r²SCAN+rVV10", "starting_structure": "a calculated one from the Alexandria database"}, "ground_state": {"method": "r²SCAN+rVV10", "program": "dft", "energy_above_hull_meV_per_atom": 5, "magnetic_order": "none"}, "notes_on_the_results": {"notes": ["Every transition is moved up by 0.67 eV, which without the coupling would make the least direct gap 2.72 eV, as in HSE06. The coupling narrows r²SCAN's least direct gap by 0.32 eV, to 1.74 eV, which the shift makes 2.40 eV. It narrows r²SCAN's band gap by 0.41 eV, and the same change turns the 2.68 eV in HSE06 into 2.27 eV.", "Up to 9 eV, the mean ε₂, smoothed by 0.1 eV, has peaks of 8.0 at 4.3 eV and 8.4 at 5.6 eV.", "The mean index rises by 0.6286 from 656 to 486 nm, for an Abbe number of 3.3, which doesn't count, since the crystal absorbs at or near those wavelengths.", "Sunlight (AM1.5G) offers 9.5 mA/cm² above the band gap of 2.27 eV, of which a film 500 nm thick on a mirror, with no reflection at its front, absorbs 7.4 by direct transitions. With only the radiative loss of a perfect absorber with that gap, a film's efficiency would be 13.4%.", "Without the coupling, by the same functional and shift, absorption would reach 1 per μm at 2.74 eV, which is 0.06 eV above its band gap of 2.68 eV; the index at 589 nm would be 2.90; a film's efficiency would be 7.8%."]}, "run_times": {"this_property": ["r²SCAN single point, 2 runs (10 atoms): 9 s (36 k-points) and 14 s (5×5×5 k-mesh) on 4 vCPUs (AMD EPYC).", "r²SCAN single point with band energies (10 atoms, 36 k-points, bands at 79 k-points): 11 s on 16 vCPUs (Intel Xeon).", "r²SCAN single point with band energies (10 atoms, 36 k-points, bands at 47 k-points): 18 s on 4 vCPUs (Intel Xeon).", "HSE06 single point with band energies (10 atoms, 36 k-points, bands at 6 k-points): 1.8 min on 16 vCPUs (Intel Xeon).", "r²SCAN+SOC single point with band energies (10 atoms, 36 k-points, with a search for the band edges over many further k-points): 17 s on 16 vCPUs (AMD EPYC).", "r²SCAN+SOC single point with independent-particle optics (10 atoms, 48 k-points, 1,296-point k-mesh for the optics, 146 empty bands): 45 min on 16 vCPUs (AMD EPYC).", "r²SCAN single point with independent-particle optics (10 atoms, 48 k-points, 1,296-point k-mesh for the optics, 115 bands): 50 s on 16 vCPUs (AMD EPYC).", "r²SCAN single point with independent-particle optics (10 atoms, 72 k-points, 36-point k-mesh for the optics, 115 bands, k·p interpolation between the k-points): 46 s on 4 vCPUs (AMD EPYC).", "Together these used 13 vCPU-hours."]}}